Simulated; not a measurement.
{"step": "Pt(CH2CHCH2)* + H* → Pt* + CH3CHCH2*", "face": "PtSi(011)", "about": "Part of a network of reactions for the thermal atomic layer deposition of PtSi on itself. The slab was cut from the crystal at rev-vdW-DF2's lattice (a = 5.657, b = 3.626, c = 5.967 Å), and is 8.2 Å thick, with its lowest 50% of atoms held and Si outermost. In rev-vdW-DF2 it had the lowest surface energy of 37 endings of 9 low-index faces that aren't polar, each in its smallest cell, at chemical potentials midway between those of the film's equilibria with its two neighbouring solids. In rev-vdW-DF2's tests of this slab with Cl, CO and an adatom, a finer k-mesh than the energies' moved an energy of adsorption by up to 0.02 eV (1.4%), and more held layers by 0.11 eV (9.7%), where the percentages are of those energies' mean size.", "method": "Plane-wave PAW DFT in our DFT code. rev-vdW-DF2 made the structures and vibrations, from starts that learned potentials proposed, and r²SCAN+rVV10, optB88-vdW and RPBE are single points on those structures. optB88-vdW is close kin to rev-vdW-DF2, so their agreement shows little, and RPBE has no dispersion, so it binds large fragments too weakly. A star marks what is adsorbed. Each fragment is alone in its cell on a clean face, where a film that grows is crowded and rough. Energies are electronic, with no zero-point energy unless they say so. The slab is Pt48Si48, with its lowest 48 atoms held, in a cell of 1.58 nm² by 25 Å, with a dipole correction. Its k-mesh is 2×2 shifted for structures and 2×2 shifted for energies, which are extrapolated from a Gaussian smearing of 0.2 eV. Each energy had a search for lower electronic states. rev-vdW-DF2's also tested for a magnet, and the other methods have spin only where it found one. Wavenumbers are with the slab held still, so by the reduced mass the stretch of a bond to one of its atoms is too low, by up to about half where that atom is much the lighter. Reactants and products are each at their lowest found, and apart, from runs that aren't among those timed here. Atoms count as bonded within 1.22 times the sum of their covalent radii plus 0.1 Å, and hollows of different stacking aren't told apart.", "search": "The learned potential PET-MAD began 32 scans, and refined the lowest, which it also tried at 24 other places. Another learned potential climbed from 32 copies of the lowest tops. DFT tried 3 of the lowest paths, and a lower one may exist. Moves between sites and conformers are taken to be faster than the step. One calculator jumped between all these structures, which is the likely cause of any warning on its trajectory's energy.", "known_errors": ["Against 15 barriers of small molecules on Ru, Rh, Ir and NiAl, derived from measurements (three are those of functionals that match molecular beams, one of them RPBE), the mean absolute error was 0.41 eV (46% of the mean size) in rev-vdW-DF2, 0.50 (55%) in r²SCAN+rVV10, 0.35 (39%) in optB88-vdW and 0.16 (18%) in RPBE. On average rev-vdW-DF2 put the 7 from the gas 0.56 eV (77%) too low, the 5 splittings on the surface 0.29 eV (31%) too low and the 3 recombinations 0.28 eV (22%) too high. In rev-vdW-DF2, 29 differences between them of over 0.2 eV (0.87 on average) were 58% off, and 86% had the right sign. So rev-vdW-DF2 missed our pass mark (0.2 eV and 25%, with differences under 50% off and 85% right in sign). RPBE met it. Trends between faces are barely tested. No measured case had a halogen, a precursor or a large ligand, or was on Mo or a silicide.", "In all 26 whole reactions that were checked against tabulated enthalpies (of metal halides, carbonyls and RuO₄), all four methods put the way from the gaseous precursor to the film too far uphill, by a mean 1.6 to 1.9 eV a molecule (47% to 57% of the mean size). Their spread doesn't show this error, and how it's shared among the steps is unknown.", "A random 162 steps were searched again on PET-MAD alone, about three times as hard and from another seed. In rev-vdW-DF2 its top was over 0.1 eV lower (about 14% of a typical barrier) in 24, and that much higher in 11. Only 10 of the lower ones were converged saddles that lead to the products, and those were at most 0.5 eV lower.", "As a test of the program alone, VASP made r²SCAN+rVV10 single points on the same structures for 1099 steps of smaller fragments without spin. Its barriers differed from our DFT code's by a mean 0.004 eV (0.6% of their mean size), and by at most 0.03."], "outcome": "The top is a saddle that was converged on DFT's forces, with a negative curvature along its mode. DFT relaxations from its two sides gave the structures before and after it. Those could stop at 0.05 eV/Å, so either may be a shelf and no true minimum. The saddle's mode hardly changes the reacting Pt–C or C–H distance, so it's mainly another motion, such as a turn, a slide or an approach to the slab.", "top_above_the_reactants_eV": {"rev-vdW-DF2": 1.5, "r²SCAN+rVV10": 1.71, "optB88-vdW": 1.47, "RPBE": 1.53, "range": "0.24 eV, 15% of their mean size (0.24 eV without RPBE)"}, "reaction_energy_eV": {"rev-vdW-DF2": 0.38, "r²SCAN+rVV10": 0.5, "optB88-vdW": 0.33, "RPBE": 0.26, "range": "0.24 eV, 65% of their mean size (0.17 eV without RPBE)", "signs": "agree"}, "rates": {"about": "By transition-state theory, at kT/h over the highest in free energy of the top and the two sides, with no tunnelling, diffusion or count of equivalent paths. Where two fragments meet, a constant is per site, and is to be multiplied by both coverages. The adsorbate's atoms vibrate harmonically on a rigid slab, with imaginary modes and those under 50 cm⁻¹ raised to that, which understates the entropy of what is loosely bound.", "°C": [200, 300, 400], "forward": {"rev-vdW-DF2_zero_point_change_to_the_top_eV": 0.05, "rev-vdW-DF2_prefactor_over_the_top_at_300_°C_per_s": "1.3e+13", "log10_rate_constant_per_s": {"rev-vdW-DF2": [-3.5, -0.5, 1.5], "r²SCAN+rVV10": [-5.7, -2.4, -0.1], "optB88-vdW": [-3.1, -0.2, 1.8], "RPBE": [-3.7, -0.8, 1.3], "range": [2.6, 2.2, 1.9], "range_without_RPBE": [2.6, 2.2, 1.9]}}, "backward": {"rev-vdW-DF2_zero_point_change_to_the_top_eV": -0.05, "rev-vdW-DF2_prefactor_over_the_top_at_300_°C_per_s": "1.8e+13", "log10_rate_constant_per_s": {"rev-vdW-DF2": [1.8, 3.8, 5.3], "r²SCAN+rVV10": [0.9, 3.1, 4.7], "optB88-vdW": [1.6, 3.7, 5.2], "RPBE": [0.2, 2.6, 4.2], "range": [1.6, 1.2, 1.1], "range_without_RPBE": [0.9, 0.7, 0.6]}}}, "in_rev-vdW-DF2": {"apart": {"Pt(CH2CHCH2)*": "Pt to 4 Pt and 2 Si; C to 1 Si", "H*": "H to 1 Si", "Pt*": "Pt to 4 Pt and 2 Si", "CH3CHCH2*": "C to 1 Si (×2)"}, "along_the_path": {"before": {"eV_against_the_top_on_the_structures_mesh": -0.97, "parting_Pt1–C7_Å": 2.19, "forming_C7–H10_Å": 2.55, "bonded": "Pt to 2 Pt and 2 Si; C to 1 Si"}, "top": {"eV_against_the_top_on_the_structures_mesh": 0.0, "parting_Pt1–C7_Å": 3.5, "forming_C7–H10_Å": 1.1, "bonded": "Pt to 4 Pt and 2 Si; C to 1 Si (×2)"}, "after": {"eV_against_the_top_on_the_structures_mesh": -0.39, "parting_Pt1–C7_Å": 3.99, "forming_C7–H10_Å": 1.1, "bonded": "Pt to 4 Pt and 2 Si; C to 1 Pt; C to 1 Si"}}, "at_the_top": {"bonds_to_the_slab_Å": {"Pt1–Si(s)": [2.25, 2.39], "Pt1–Pt(s)": [2.8, 2.81, 2.86, 2.98], "C2–Si(s)": [2.23], "C5–Si(s)": [2.08]}, "own_bonds_Å": {"C2–C5": 1.42, "C5–C7": 1.5}, "bader_charge_e": -1.12, "bader_charges_e": {"Pt1": -0.87, "C2": -0.2, "C5": -0.36, "C7": 0.03}, "work_function_eV": {"clean": 5.07, "with_it": 4.53}, "d_band_centre_of_the_bonded_atoms_when_clean_eV": -3.4, "largest_move_of_a_slab_atom_Å": 0.44, "wavenumbers_cm-1": "54i 66 71 89 108 138 171 208 227 332 395 676 818 858 871 921 999 1137 1189 1341 1356 1408 1414 1451 2881 2948 2990 3010 3035 3134", "structure_Å": "Pt1 0.00 0.00 0.47; C2 3.90 -3.14 1.76; H3 3.39 -4.09 1.96; H4 4.97 -3.20 1.56; C5 3.25 -1.91 2.02; H6 3.90 -1.02 2.09; C7 1.93 -1.85 2.73; H8 1.28 -2.69 2.45; H9 2.10 -1.89 3.82; H10 1.40 -0.91 2.50; Si(s) 0.05 -0.19 -1.91; Pt(s) 0.93 -2.37 -1.08; Pt(s) 0.31 2.22 -1.24; Pt(s) 2.43 0.11 -0.92; Pt(s) -1.97 -1.46 -1.00; Si(s) -2.00 1.01 0.27; Si(s) 3.19 -2.07 -0.05"}}, "run_times": ["a search for a fragment's poses with the learned potential PET-MAD (105 atoms): 722 s on 16 vCPUs (AMD EPYC).", "a search for a step's saddles with the learned potential PET-MAD (106 atoms): 2,081 s on 16 vCPUs (AMD EPYC).", "rev-vdW-DF2 search for a saddle and its ends in our DFT code, with the learned potential PET-MAD choosing the steps, 2 runs (106 atoms): 1,108 to 1,981 s each on 16 vCPUs (AMD EPYC, Intel Xeon).", "rev-vdW-DF2 relaxation of a slab in our DFT code (96 atoms): 43 s on 16 vCPUs (AMD EPYC).", "rev-vdW-DF2 single point on a slab in our DFT code, with a search for lower electronic states, 3 runs (96 to 106 atoms): 25 to 318 s each on 16 vCPUs (AMD EPYC).", "r²SCAN+rVV10 single point on a slab in our DFT code, with a search for lower electronic states, 2 runs (96 to 106 atoms): 137 to 160 s each on 16 vCPUs (AMD EPYC).", "optB88-vdW single point on a slab in our DFT code, with a search for lower electronic states, 2 runs (96 to 106 atoms): 42 to 92 s each on 16 vCPUs (AMD EPYC).", "RPBE single point on a slab in our DFT code, with a search for lower electronic states, 2 runs (96 to 106 atoms): 25 to 63 s each on 16 vCPUs (AMD EPYC).", "searches for saddles and their ends with a learned potential, and not DFT (106 atoms): 33 s on one shared H100.", "rev-vdW-DF2 force constants of an adsorbate by finite differences in our DFT code, 2 runs (106 atoms): 604 to 683 s each on 16 vCPUs (AMD EPYC)."]}